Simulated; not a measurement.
{"formula": "Si3N4", "space_group": "Fd-3m", "property": "electric field gradients and quadrupole couplings", "method": {"name": "r²SCAN", "program": "dft", "known_error": "In our tests on 74 crystals, 83 quadrupole couplings of various elements lay typically 10% from the measured ones, and within 25% four times in five, though small ones can be far off."}, "notes": ["The gradients are for atoms at rest. Vzz is the tensor's principal value of largest size. A coupling is the size of eQVzz/h, for the isotope's tabulated quadrupole moment Q (Stone, IAEA, INDC(NDS)-0833, 2021). A site's number counts its element's sites in the structure's order.", "The remaining notes are on the crystal's structure and ground state.", "The gap in r²SCAN is typically 20 to 30% too narrow, by our tests."], "structure": {"origin_choice": 2, "cell": {"a": 7.73}, "sites": [["Si", "8a", 0.125, 0.125, 0.125], ["Si", "16d", 0.5, 0.5, 0.5], ["N", "32e", 0.2574, 0.2574, 0.2574]], "relaxed_in": "r²SCAN", "starting_structure": "a calculated one from the Open Quantum Materials Database"}, "values": {"sites": {"Si1": {"Vzz_1e21_V_per_m2": 0.0}, "Si2": {"Vzz_1e21_V_per_m2": 0.26, "asymmetry": 0.0}, "N": {"Vzz_1e21_V_per_m2": 2.94, "asymmetry": 0.0, "Vzz_axis": "along ⟨111⟩ (towards a neighbouring Si)", "isotope": "14N", "quadrupole_coupling_size_MHz": 1.45, "highest_NQR_line_MHz": 1.09}}}, "ground_state": {"method": "r²SCAN", "program": "dft", "energy_above_hull_meV_per_atom": 161, "magnetic_order": "none"}, "notes_on_the_results": {"notes": ["Among the atoms of N, Vzz lies along 4 different directions.", "By Löwdin's projections, N's p orbital along the axis of Vzz holds 1.44 electrons, and the two across it 1.55 each on average. These counts move charge from anions to cations, so they compare only between sites with like neighbours, and to about 0.03 electron. In our tests an imbalance of under 0.2 electron followed the gradient poorly.", "The remaining notes are on the crystal's structure and ground state.", "The crystal lies 161 meV per atom above another structure of this formula, a measured one (COD 2102550) in space group P6_3/m."]}, "run_times": {"this_property": ["r²SCAN single point with electric field gradients (14 atoms, 7×7×7 k-mesh): 4 s on 4 vCPUs (AMD EPYC).", "r²SCAN single point (14 atoms, 7×7×7 k-mesh): 4 s on 4 vCPUs (AMD EPYC).", "Together these used 32 vCPU-seconds."]}}